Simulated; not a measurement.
{"formula": "AgZr(BO3)2", "space_group": "C2/c", "property": "magnetic ordering temperature, exchange couplings and magnons", "method": {"name": "r²SCAN fit to collinear orders' energies, with a classical Monte Carlo", "program": "The DFT code and UppASD 6.0.2", "known_error": "Our tests had too few crystals with such spins to give its error."}, "notes": ["The couplings are from the energies of collinear orders, with the relaxed crystal held. 16 runs were made, in cells of up to 40 atoms. The k-meshes have 45 to 84 points.", "The magnons are from linear spin-wave theory without anisotropy.", "The Curie–Weiss temperature is much rougher than an ordering temperature, and can have the wrong sign where couplings compete.", "A coupling's neighbours are the number of such pairs that an atom of its first site has, on average.", "With the same couplings, quantum spins S would have mean-field and Curie–Weiss temperatures (S + 1)/S times as large as these classical ones.", "The remaining notes are on the crystal's structure and ground state.", "r²SCAN can choose the wrong magnetic order, or give one to a crystal that really has none."], "caution": "The crystal's structure or ground state is in some doubt; see the notes after the results.", "values": {"neel_temperature_K": 29, "mean_field_temperature_K": 101, "curie_weiss_temperature_K": -97, "model_keeps_the_order": true, "magnon_bandwidth_meV": 53, "fastest_magnon_speed_km_per_s": 24, "slowest_magnon_speed_km_per_s": 6.1, "mean_spins_with_what_they_induce_μB": {"Ag": 1.0}, "chief_couplings": [{"pair": "Ag–Ag", "distance_Å": 3.73, "neighbours": 2, "spins": "opposed", "J_meV": -12.8}, {"pair": "Ag–Ag", "distance_Å": 5.09, "neighbours": 2, "spins": "parallel", "J_meV": 0.7}, {"pair": "Ag–Ag", "distance_Å": 6.54, "neighbours": 2, "spins": "parallel", "J_meV": -0.43}]}, "structure": {"cell": {"a": 7.271, "b": 9.867, "c": 6.544, "beta": 109.5}, "sites": [["Ag", "4e", 0, 0.0907, 0.25], ["Zr", "4e", 0, 0.5671, 0.25], ["B", "8f", 0.2429, 0.3398, 0.2551], ["O", "8f", 0.0884, 0.3972, 0.0919], ["O", "8f", 0.1759, 0.0673, 0.5843], ["O", "8f", 0.2091, 0.2919, 0.7543]], "relaxed_in": "r²SCAN", "starting_structure": "a calculated one from the Alexandria database"}, "ground_state": {"method": "r²SCAN", "program": "dft", "energy_above_hull_meV_per_atom": 94, "magnetic_order": "antiferromagnetic"}, "notes_on_the_results": {"notes": ["They are fitted to E = −Σ J e·e over pairs of unit vectors, so a positive J favours parallel spins. There are 7 couplings, out to 7.3 Å, which take in those of longer bonds. Of the couplings, 4 are too small to tell from none, and taken as none. The fit misses the energies by 0.21 meV per spin, where those energies span 27 meV per spin. Divalent silver is like divalent copper, for which KCuF₃ came out over four times too warm, and it has hardly been tested here.", "All of one atom's couplings add up to: Ag +26.1 meV. In such a sum each counts as positive where it favours this order. In the model, parallel spins lie 26 meV per spin above this order, with the structure held.", "In the model this order is stable against every small turn, so no spiral, canting or other order lies lower.", "The remaining notes are on the crystal's structure and ground state.", "Without a U, the gap in r²SCAN of a compound with moments on an open d shell can be several times too narrow."]}, "run_times": {"this_property": ["r²SCAN single point, 16 runs (spin-polarised): from 11 s to 44 s (both of those: 40 atoms, 48 k-points) on 16 vCPUs, summing to 6.8 min.", "UppASD, classical Heisenberg Monte Carlo temperature scan with the model's ground state and spin waves (4 spins and 12 couplings per cell, supercells of some thousands of spins): 18 s on 16 vCPUs (Intel Xeon).", "Together these used 1.9 vCPU-hours."]}}